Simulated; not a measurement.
{"formula": "LuSF", "space_group": "R-3m", "property": "Seebeck coefficient against doping and temperature", "of": {"carriers": "electrons"}, "method": {"name": "Boltzmann equation at a constant relaxation time, on r²SCAN's bands with spin–orbit coupling", "program": "The DFT code and BoltzTraP2 26.3.1", "known_error": "In our only tests with gaps over 1 eV in r²SCAN, on three oxides and TiCoSb, whose gaps reach 2.2 eV, it fell short of all 14 measured coefficients, typically by a third. Our checks add no k-points between the lines that a note describes, so a value can occasionally be off by several times what they show, above all where many bands cross near an edge, as in a supercell."}, "notes": ["Each mass is that of one parabolic band with as many electrons and the same conductivity or Seebeck coefficient.", "The values without an axis are for grains of all orientations side by side.", "While one sign of carrier conducts, the coefficient depends on how the relaxation time changes with energy, and not on its length. The second set of values has scattering in proportion to the density of states, which in doped crystals missed measurements by more, nearly always falling short, and sometimes had the wrong sign.", "The highest power factor is sought among the dopings of 10¹⁷ to 10²¹ per cm³ that give the coefficient the carriers' own sign, and leave the Fermi level within 0.5 eV of the gap.", "Doping only moves the Fermi level in the static crystal's bands, which is crude at 10²¹ per cm³. Phonon drag and polarons are left out, and whether the crystal can be so doped or so heated isn't calculated.", "The remaining notes are on the crystal's structure and ground state.", "A real form can lie above another if it is made at high pressure or temperature. DFT can also misrank two forms, as r²SCAN puts rutile above anatase, and hcp Co above bcc.", "The gap in r²SCAN is typically 20 to 30% too narrow, by our tests."], "caution": "The crystal's structure or ground state is in some doubt; see the notes after the results.", "values": {"net_doping_per_cm3": [1e+18, 1e+19, 1e+20, 1e+21], "seebeck_coefficient_microvolt_per_K": {"300 K": [-535, -338, -155, -43], "600 K": [-626, -428, -236, -84], "900 K": [-681, -483, -288, -118]}, "seebeck_coefficient_with_scattering_by_density_of_states_microvolt_per_K": {"300 K": [-488, -292, -117, -20], "600 K": [-576, -378, -188, -45], "900 K": [-626, -428, -235, -72]}, "seebeck_coefficient_by_axis_microvolt_per_K": {"a": {"300 K": [-536, -339, -157, -46], "600 K": [-629, -432, -240, -90], "900 K": [-687, -489, -294, -126]}, "c": {"300 K": [-532, -335, -152, -35], "600 K": [-618, -420, -227, -65], "900 K": [-664, -466, -270, -90]}}, "conductivity_over_relaxation_time_1e18_per_ohm_m_s": {"300 K": [0.049, 0.49, 4.8, 43], "600 K": [0.047, 0.47, 4.6, 42], "900 K": [0.044, 0.44, 4.4, 40]}, "conductivity_over_relaxation_time_by_axis_1e18_per_ohm_m_s": {"a": {"300 K": [0.052, 0.52, 5.2, 48], "600 K": [0.051, 0.51, 5.0, 47], "900 K": [0.049, 0.49, 4.9, 46]}, "c": {"300 K": [0.042, 0.42, 4.1, 32], "600 K": [0.039, 0.39, 3.8, 30], "900 K": [0.035, 0.35, 3.4, 27]}}, "fermi_level_above_the_conduction_band_bottom_eV": {"300 K": [-0.1, -0.03, 0.04, 0.24], "600 K": [-0.25, -0.13, 0.0, 0.23], "900 K": [-0.42, -0.24, -0.05, 0.21]}, "conductivity_mass_in_electron_masses": {"300 K": [0.57, 0.58, 0.58, 0.66], "600 K": [0.6, 0.6, 0.61, 0.68], "900 K": [0.63, 0.63, 0.64, 0.7]}, "seebeck_mass_in_electron_masses": {"300 K": [1.4, 1.4, 1.4, 1.4], "600 K": [1.4, 1.4, 1.4, 1.5], "900 K": [1.4, 1.4, 1.4, 1.5]}, "highest_power_factor_over_relaxation_time_1e10_W_per_m_K2_s": {"300 K": 12, "600 K": 32, "900 K": 57}, "doping_at_that_power_factor_per_cm3": {"300 K": 1e+20, "600 K": 4e+20, "900 K": 7e+20}, "seebeck_coefficient_at_that_power_factor_microvolt_per_K": {"300 K": -135, "600 K": -135, "900 K": -140}, "gap_of_these_bands_eV": 2.67}, "structure": {"cell": {"a": 3.913, "c": 24.841}, "sites": [["Lu", "3a", 0, 0, 0], ["Lu", "3b", 0, 0, 0.5], ["S", "6c", 0, 0, 0.1088], ["F", "6c", 0, 0, 0.3189]], "relaxed_in": "r²SCAN", "starting_structure": "a measured one from the Crystallography Open Database"}, "ground_state": {"method": "r²SCAN", "program": "dft", "energy_above_hull_meV_per_atom": 22, "magnetic_order": "none"}, "notes_on_the_results": {"notes": ["The bands have a gap of 2.67 eV, against a gap of 2.72 eV without spin–orbit coupling.", "Within 0.3 eV of their bottom, the conduction bands have minima at the zone-boundary point k = (0, 0.5, 1) (3 valleys). Here k is in the reciprocal axes of the conventional cell. Valleys with a barrier of under 15 meV between them count as one. Where two bands cross, the interpolation can make the crossing look like a valley.", "The sums count the calculated bands' states within 1.2 eV of the band edges, with BoltzTraP2's limit on the Fermi function's argument (fd._FD_XMAX) set to 60. For the second set, our script finds the mean squared velocity at each energy in bins of 0.005 meV, on up to eight randomly shifted k-meshes.", "BoltzTraP2 interpolated the bands from 490 k-points that symmetry leaves distinct, and misses further points near the edges by about 1 meV. The crystal's lattice planes lie up to 8.3 Å apart, so each k-point near a band edge was put on a line of 12 across the zone, at right angles to those planes. As a check, the sums were repeated with lines of half as many, and with a Fourier series that is smoother from one line to the next, each time with other random shifts. That changes the given tables of Seebeck coefficients and conductivities by 1% or less, with a coefficient's size taken as at least 86 μV/K and at most 500.", "The remaining notes are on the crystal's structure and ground state.", "The crystal lies 22 meV per atom above another structure of this formula, one from our own calculations in space group Pnma."]}, "run_times": {"this_property": ["r²SCAN+SOC single point with band energies, 2 runs (6 atoms, 100 k-points): 9 s (bands at 49 k-points) and 16 s (bands at 119 k-points) on 16 vCPUs (Intel Xeon).", "r²SCAN+SOC single point with band energies (6 atoms, 100 k-points, bands at 33 k-points): 24 s on 4 vCPUs (Intel Xeon).", "r²SCAN+SOC single point with band energies, 2 runs (6 atoms, 100 k-points): 46 s (bands at 168 k-points) and 64 s (bands at 167 k-points) on 4 vCPUs (Intel Xeon).", "BoltzTraP2, band interpolation and Boltzmann transport, 3 runs (6 atoms, 4 bands): from 9 s to 14 s (both of those: 490 irreducible k-points) on 4 vCPUs (AMD EPYC), summing to 34 s.", "BoltzTraP2, band interpolation and search for valleys (6 atoms, 4 bands, 161 irreducible k-points): 3 s on 4 vCPUs (AMD EPYC).", "Together these used 18 vCPU-minutes."]}}